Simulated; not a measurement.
{"formula": "Sc13Os3Br16", "space_group": "Pnnm", "property": "orbital make-up of the electronic states", "method": {"name": "r²SCAN+rVV10, with Löwdin's projections of the states", "program": "our DFT code", "known_error": "In our tests on 61 crystals, our DFT code and VASP agreed within 0.05 eV on a centre and 1 point on a share nine times in ten, but another choice of orbitals often changes a share by 10 to 60% of itself, and typically moves a centre by 0.1 eV, or by 0.3 for an early metal's d and 0.7 for a metal's p."}, "notes": ["Our DFT code projects the states on free atoms' orbitals, made orthogonal by Löwdin's method, and our own script averages over energy, so counts and shares are approximate.", "A shell's centre is the mean energy of the middle 80% of its filled states, over all its element's atoms, and its marks are the means around their 10% and 90% points. Its count includes its share of the bonds, so a formally empty shell has one too.", "Energies are from the Fermi level, and states are counted down to −12 eV, or −17 for Sc 3d and Br 4p. A shell may have gaps between its marks, so its centre is a mean and needn't be a level. Weight in a distant band can pull a mark far out, and the centre too.", "Densities of states are of both spins, and are converged to about 5%, except beside narrow peaks and in dips. Those at the Fermi level are averaged over about 0.1 eV, so beside a steep edge they take in its tail.", "The rest of the states lies in shells that aren't named, such as most elements' outer s, or in no orbital, as between the atoms. Most metals' empty p shells aren't projected on, so their neighbours' counts and shares take in part of that weight.", "The d shell of Sc is wide enough to take in part of the neighbours' states, so its weight in the filled states and at the Fermi level can be too high.", "These states are calculated without spin–orbit coupling, which would split Br 4p and Os 5d.", "The remaining notes are on the crystal's structure and ground state.", "Without a U, r²SCAN+rVV10 can turn an insulating oxide or halide with moments into a metal.", "r²SCAN+rVV10 can give a metal moments that are too large, or that the real one lacks, and can choose the wrong order."], "caution": "The crystal's structure or ground state is in some doubt; see the notes after the results.", "values": {"filled_shells": {"Sc 3d": {"electrons_per_atom": 1.8, "centre_eV": -2.54, "lower_mark_eV": -5.6, "upper_mark_eV": -0.3}, "Os 5d": {"electrons_per_atom": 7.0, "centre_eV": -2.43, "lower_mark_eV": -3.5, "upper_mark_eV": -1.4}, "Br 4p": {"electrons_per_atom": 5.4, "centre_eV": -4.92, "lower_mark_eV": -6.1, "upper_mark_eV": -3.7}}, "states_at_the_fermi_level_per_eV_per_atom": 0.32, "mean_states_per_eV_per_atom_in_ranges_from_the_fermi_level": {"−1.5 to 0 eV": 0.32, "−0.3 to 0 eV": 0.28, "0 to 0.3 eV": 0.21, "0 to 1.5 eV": 0.53}, "shares_at_the_fermi_level_percent": {"Sc 3d": 75, "Br 4p": 7, "Os 5d": 1, "the rest": 17}, "states_at_the_fermi_level_per_eV_per_atom_of_its_element": {"Sc 3d": 0.59, "Os 5d": 0.044, "Br 4p": 0.046}}, "structure": {"cell": {"a": 10.551, "b": 18.755, "c": 8.947}, "sites": [["Sc", "2a", 0, 0, 0], ["Sc", "4g", 0.0536, 0.3813, 0], ["Sc", "4g", 0.2085, 0.5302, 0], ["Sc", "8h", 0.1071, 0.6046, 0.3209], ["Sc", "8h", 0.1811, 0.4389, 0.3185], ["Os", "2d", 0, 0.5, 0.5], ["Os", "4f", 0, 0.5, 0.1618], ["Br", "4g", 0.1305, 0.877, 0], ["Br", "4g", 0.1908, 0.6751, 0], ["Br", "4g", 0.2826, 0.2003, 0], ["Br", "4g", 0.3183, 0.3986, 0], ["Br", "8h", 0.0898, 0.3024, 0.2657], ["Br", "8h", 0.1397, 0.0532, 0.2322]], "relaxed_in": "r²SCAN+rVV10", "starting_structure": "a calculated one from the Materials Project"}, "ground_state": {"method": "r²SCAN+rVV10", "program": "our DFT code", "energy_above_hull_meV_per_atom": 34, "magnetic_order": "ferrimagnetic", "kind_of_order_is_decided_in_this_method": false}, "notes_on_the_results": {"notes": ["Within 1.5 eV of the Fermi level the density of states, per eV and atom and averaged over about 0.1 eV, is highest (1.25) at +1.30 eV. Within 1.5 eV of the Fermi level it is lowest (0.058) at +0.35 eV.", "The remaining notes are on the crystal's structure and ground state.", "The magnetic order is undecided, since the lowest states are too close to rank with confidence."]}, "run_times": {"this_property": ["Our DFT code, r²SCAN+rVV10 single point with density of states (64 atoms, 48 k-points, 224-point k-mesh for the density of states, spin-polarised): 57 min on 16 vCPUs (Intel Xeon)."]}}